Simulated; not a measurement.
{"formula": "HfIrSn", "space_group": "P-62m", "property": "orbital make-up of the electronic states", "method": {"name": "r²SCAN, with Löwdin's projections of the states", "program": "our DFT code", "known_error": "In our tests on 61 crystals, our DFT code and VASP agreed within 0.05 eV on a centre and 1 point on a share nine times in ten, but another choice of orbitals often changes a share by 10 to 60% of itself, and typically moves a centre by 0.1 eV, or by 0.3 for an early metal's d and 0.7 for a metal's p."}, "notes": ["Our DFT code projects the states on free atoms' orbitals, made orthogonal by Löwdin's method, and our own script averages over energy, so counts and shares are approximate.", "A shell's centre is the mean energy of the middle 80% of its filled states, over all its element's atoms, and its marks are the means around their 10% and 90% points. Its count includes its share of the bonds, so a formally empty shell has one too.", "Energies are from the Fermi level, and states are counted down to −12 eV, or −17 for Hf 5d, Sn 5s and Sn 5p. A shell may have gaps between its marks, so its centre is a mean and needn't be a level. Weight in a distant band can pull a mark far out, and the centre too.", "Densities of states are of both spins, and are converged to about 5%, except beside narrow peaks and in dips. Those at the Fermi level are averaged over about 0.1 eV, so beside a steep edge they take in its tail.", "The rest of the states lies in shells that aren't named, such as most elements' outer s, or in no orbital, as between the atoms. Most metals' empty p shells aren't projected on, so their neighbours' counts and shares take in part of that weight.", "These states are calculated without spin–orbit coupling, which would split Hf 5d, Ir 5d and Sn 5p.", "The remaining notes are on the crystal's structure and ground state.", "A real form can lie above another if it is made at high pressure or temperature. DFT can also misrank two forms, as r²SCAN puts rutile above anatase, and hcp Co above bcc."], "values": {"filled_shells": {"Hf 5d": {"electrons_per_atom": 2.9, "centre_eV": -3.06, "lower_mark_eV": -6.7, "upper_mark_eV": -0.7}, "Ir 5d": {"electrons_per_atom": 8.1, "centre_eV": -3.3, "lower_mark_eV": -5.1, "upper_mark_eV": -1.5}, "Sn 5s": {"electrons_per_atom": 1.3, "centre_eV": -8.8, "lower_mark_eV": -10.7, "upper_mark_eV": -4.0}, "Sn 5p": {"electrons_per_atom": 2.9, "centre_eV": -4.01, "lower_mark_eV": -7.1, "upper_mark_eV": -1.0}}, "states_at_the_fermi_level_per_eV_per_atom": 0.17, "mean_states_per_eV_per_atom_in_ranges_from_the_fermi_level": {"−1.5 to 0 eV": 0.5, "−0.3 to 0 eV": 0.26, "0 to 0.3 eV": 0.15, "0 to 1.5 eV": 0.59}, "shares_at_the_fermi_level_percent": {"Hf 5d": 37, "Ir 5d": 29, "Sn 5p": 19, "Sn 5s": 1, "the rest": 15}, "states_at_the_fermi_level_per_eV_per_atom_of_its_element": {"Hf 5d": 0.19, "Ir 5d": 0.15, "Sn 5s": 0.006, "Sn 5p": 0.096}}, "structure": {"cell": {"a": 7.302, "c": 3.697}, "sites": [["Hf", "3f", 0.3945, 0, 0], ["Ir", "1a", 0, 0, 0], ["Ir", "2d", "1/3", "2/3", 0.5], ["Sn", "3g", 0.7326, 0, 0.5]], "relaxed_in": "r²SCAN", "starting_structure": "a calculated one from the Materials Project"}, "ground_state": {"method": "r²SCAN", "program": "our DFT code", "energy_above_hull_meV_per_atom": 43, "magnetic_order": "none"}, "notes_on_the_results": {"notes": ["Within 1.5 eV of the Fermi level the density of states, per eV and atom and averaged over about 0.1 eV, is highest (1.18) at +1.20 eV. Within 1.5 eV of the Fermi level it is lowest (0.14) at +0.15 eV.", "The remaining notes are on the crystal's structure and ground state.", "The crystal lies 43 meV per atom above another structure of this formula, one from OQMD in space group F-43m."]}, "run_times": {"this_property": ["Our DFT code, r²SCAN single point with density of states (9 atoms, 360 k-points, 2,178-point k-mesh for the density of states): 33 s on 16 vCPUs (AMD EPYC)."]}}